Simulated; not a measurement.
{"formula": "BaSn2S5", "space_group": "Pccn", "property": "the band gap in the modified Becke–Johnson potential, a semilocal stand-in for a hybrid", "method": {"name": "the mBJ potential, starting from the crystal as relaxed in r²SCAN+rVV10", "program": "VASP 6.6.1", "run_in": "mBJ", "in_general": "Tran and Blaha's potential (2009) is made for gaps. It is self-consistent on the ground state's structure and magnetic order, without spin–orbit coupling. In our tests against measured gaps, it erred by 0.2 eV without bias for 29 common s–p semiconductors, where r²SCAN was 0.55 too low. mBJ averaged 0.7 too low for wide-gap insulators, 0.4 for empty d shells and 1.3 for copper(I). Open d shells can be far off. VASP gives the potential and its levels, and our own scripts find the band edges.", "caveats": ["The authors of mBJ fitted its two parameters to the measured band gaps of 23 solids, and this crystal may have been among them."]}, "values": {"band_gap_in_mBJ_in_eV": 2.36, "excess_of_the_least_direct_gap_over_the_band_gap_in_mBJ_in_eV": 0.05}, "structure": {"cell": {"a": 6.673, "b": 10.693, "c": 11.352}, "sites": [["Ba", "4c", 0.25, 0.25, 0.1979], ["Sn", "8e", 0.2463, 0.5597, 0.4716], ["S", "4d", 0.25, 0.75, 0.3438], ["S", "8e", 0.0499, 0.5287, 0.6505], ["S", "8e", 0.0708, 0.1357, 0.4364]], "relaxed_in": "r²SCAN+rVV10", "starting_structure": "a measured one from the Crystallography Open Database"}, "notes_on_the_results": {"notes": ["Band gap in mBJ, by VASP, on the structure that r²SCAN+rVV10 gave: 2.36 eV, indirect, from a point near k = (0, 0, 0.39) to Γ. At their nearest, the two edges' k-points lie 0.22 Å⁻¹ apart. The least direct gap is 2.41 eV, at Γ. Here k is in the reciprocal axes of the conventional cell.", "The potential's strength c, which follows from the cell's mean of |∇ρ|/ρ, is 1.26. Becke and Johnson's own potential has c = 1.", "Band gap in r²SCAN+rVV10 itself, by our DFT code in the ground state: 1.97 eV, indirect, from a point near k = (0, 0, 0.39) to Γ."]}, "run_times": {"this_calculation": ["VASP, mBJ ground state and band-edge search (32 atoms, 12 k-points): 37 min on 16 vCPUs (AMD EPYC)."]}}